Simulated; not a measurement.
{"formula": "In3Sn", "space_group": "P4/mmm", "property": "orbital make-up of the electronic states", "method": {"name": "r²SCAN, with Löwdin's projections of the states", "program": "our DFT code", "known_error": "In our tests on 61 crystals, our DFT code and VASP agreed within 0.05 eV on a centre and 1 point on a share nine times in ten, but another choice of orbitals often changes a share by 10 to 60% of itself, and typically moves a centre by 0.1 eV, or by 0.3 for an early metal's d and 0.7 for a metal's p."}, "notes": ["Our DFT code projects the states on free atoms' orbitals, made orthogonal by Löwdin's method, and our own script averages over energy, so counts and shares are approximate.", "A shell's centre is the mean energy of the middle 80% of its filled states, over all its element's atoms, and its marks are the means around their 10% and 90% points. Its count includes its share of the bonds, so a formally empty shell has one too.", "Energies are from the Fermi level, and states are counted down to −17 eV. A shell may have gaps between its marks, so its centre is a mean and needn't be a level. Weight in a distant band can pull a mark far out, and the centre too.", "Densities of states are of both spins, and are converged to about 5%, except beside narrow peaks and in dips. Those at the Fermi level are averaged over about 0.1 eV, so beside a steep edge they take in its tail.", "The rest of the states lies in shells that aren't named, such as most elements' outer s, or in no orbital, as between the atoms.", "These states are calculated without spin–orbit coupling, which would split In 5p and Sn 5p.", "The remaining notes are on the crystal's structure and ground state.", "r²SCAN puts grey tin, the reference for Sn, about 0.1 eV per atom too far below white tin, the metal (against the real difference in Mehl et al., arXiv:2010.07168). So a metal's formation energy can be about 0.1 eV too high for each Sn atom, as our fit to measured intermetallics also finds, with a wide scatter. That changes its energy above the hull only where elemental Sn is a competing phase."], "structure": {"cell": {"a": 4.88, "c": 4.458}, "sites": [["In", "1a", 0, 0, 0], ["In", "2e", 0, 0.5, 0.5], ["Sn", "1c", 0.5, 0.5, 0]], "relaxed_in": "r²SCAN", "starting_structure": "a calculated one from the Alexandria database"}, "values": {"filled_shells": {"In 5s": {"electrons_per_atom": 1.4, "centre_eV": -4.43, "lower_mark_eV": -8.4, "upper_mark_eV": -1.0}, "In 5p": {"electrons_per_atom": 1.7, "centre_eV": -3.83, "lower_mark_eV": -8.6, "upper_mark_eV": -0.7}, "Sn 5s": {"electrons_per_atom": 1.6, "centre_eV": -6.49, "lower_mark_eV": -9.5, "upper_mark_eV": -2.0}, "Sn 5p": {"electrons_per_atom": 2.3, "centre_eV": -3.04, "lower_mark_eV": -7.1, "upper_mark_eV": -0.5}}, "states_at_the_fermi_level_per_eV_per_atom": 0.47, "mean_states_per_eV_per_atom_in_ranges_from_the_fermi_level": {"−1.5 to 0 eV": 0.46, "−0.3 to 0 eV": 0.44, "0 to 0.3 eV": 0.51, "0 to 1.5 eV": 0.47}, "shares_at_the_fermi_level_percent": {"In 5p": 42, "Sn 5p": 27, "In 5s": 24, "Sn 5s": 4, "the rest": 3}, "states_at_the_fermi_level_per_eV_per_atom_of_its_element": {"In 5s": 0.15, "In 5p": 0.27, "Sn 5s": 0.084, "Sn 5p": 0.51}}, "ground_state": {"method": "r²SCAN", "program": "our DFT code", "energy_above_hull_meV_per_atom": 73, "magnetic_order": "none"}, "notes_on_the_results": {"notes": ["Within 1.5 eV of the Fermi level the density of states, per eV and atom and averaged over about 0.1 eV, is highest (0.53) at +1.00 eV.", "The remaining notes are on the crystal's structure and ground state.", "The crystal's relaxation began in space group Pmmm with 4 atoms in the primitive cell, and ended within 0.03 Å of the higher symmetry of space group P4/mmm."]}, "run_times": {"this_property": ["Our DFT code, r²SCAN single point with density of states (4 atoms, 392 k-points, 2,940-point k-mesh for the density of states): 21 s on 4 vCPUs (AMD EPYC)."]}}